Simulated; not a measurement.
{"formula": "Ca2TiWO6", "space_group": "P-1", "property": "magnetic ground state among collinear orders", "method": {"name": "r²SCAN+U (U = 1.4 eV on Ti and 3 eV on W)", "program": "dft", "known_error": "On oxides and halides with a U in our tests, it told rightly whether a magnet has a net moment or is an antiferromagnet in 158 of 184, missed measured ordered moments by 0.3 μB on average, and gave an order to 10 of 11 that really have none. Its competing phases and elements may have used any of our builds. Put on one zero, their energies agreed within 0.13 meV per atom in nine of ten, but about one magnetic run in fifty ended in another state."}, "notes": ["The moments are spins alone, and a site's is that within a sphere whose radius is about 0.4 of its atom's shortest bond. That holds only a third to three quarters of a 4d or 5d ion's spin.", "The values with spin–orbit coupling rest on a further run, with no atom moved and the spins started along c. All the others leave it out.", "The gap in r²SCAN+U may be too narrow, but a U on Mo or W can also open a gap in a crystal that is really a metal.", "The magnetic orders were compared without spin–orbit coupling, which is strong on W, and can change which is lowest.", "With a U, an order of the d orbitals can distort a crystal far more than it really does."], "caution": "Some of these results are doubtful; see the notes after them.", "structure": {"cell": {"a": 5.436, "b": 5.454, "c": 5.48, "alpha": 118.98, "beta": 119.63, "gamma": 90.34}, "sites": [["Ca", "2i", 0.2447, 0.7659, 0.5108], ["Ti", "1a", 0, 0, 0], ["W", "1e", 0.5, 0.5, 0], ["O", "2i", 0.1947, 0.1934, 0.4855], ["O", "2i", 0.2358, 0.3419, 0.0829], ["O", "2i", 0.3088, 0.8128, 0.0084]], "relaxed_in": "r²SCAN+U (U = 1.4 eV on Ti and 3 eV on W)", "starting_structure": "a calculated one from the Alexandria database"}, "values": {"magnetic_order": "antiferromagnetic", "kind_of_order_is_decided_in_this_method": true, "net_moment_μB_per_formula_unit": 0.0, "site_moments_μB": {"W": [0.83, -0.83]}, "with_spin_orbit": {"sizes_of_spin_moments_μB": {"W": 0.81}}, "without_it_on_the_same_k_points": {"sizes_of_spin_moments_μB": {"W": 0.83}}, "list_of_orders": [{"order": "the ground state's order (spins opposed in 2/3 of the W–W pairs at 5.45 Å, half at 5.49 Å and all at 5.59 Å)", "energy_meV_per_magnetic_atom": -38}, {"order": "spins opposed in 2/3 of the W–W pairs at 5.45 Å, half at 5.49 Å and none at 5.59 Å", "energy_meV_per_magnetic_atom": -23}, {"order": "spins opposed in none of the W–W pairs at 5.45 Å, all at 5.49 Å and all at 5.59 Å", "energy_meV_per_magnetic_atom": -16.5}, {"order": "spins opposed in 2/3 of the W–W pairs at 5.45 Å, none at 5.49 Å and all at 5.59 Å", "energy_meV_per_magnetic_atom": -15.4}, {"order": "parallel spins", "energy_meV_per_magnetic_atom": 0}]}, "ground_state": {"method": "r²SCAN+U", "program": "dft", "energy_above_hull_meV_per_atom": 70}, "notes_on_the_results": {"notes": ["By their coarse meshes of k-points, the list's energies can be several meV off.", "The crystal's relaxation began in space group C2/m with 10 atoms in the primitive cell, and didn't keep that symmetry.", "Another structure of this formula, one from the Materials Project in space group P2_1/c, lies 19 meV per atom below the crystal.", "The lowest calculated mixture of competing phases rests on the fitted energy of W, with which that metal's compounds are usually off by 0.1 eV for each of its atoms, and seldom by over 0.3. Alloys and other metal-rich compounds of W are left out in r²SCAN+U, and one of them might lower the mixture.", "Spins are parallel out to 5.45 Å, and opposed in all of the W–W pairs at 5.48 Å and in all at 5.53 Å. The spins form alternating (001) layers, 3.9 Å apart.", "This is the lowest state found from ten collinear starts. The list's distances and energies, per W, are from rougher runs with fewer k-points, on the structure relaxed from parallel spins. With the two compared states relaxed and with the full k-points, this state lies 50 meV per W below parallel spins. The list leaves out further states, from −9.2 up. In the list, the state at 0 is a metal.", "The electrons with a U may settle in several states, and this is the lowest that a search found in this cell. The orbitals with a U have less symmetry than the starting structure, and the atoms were free to follow."]}}